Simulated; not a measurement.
{"formula": "Y2Sc", "space_group": "I4/mmm", "property": "optical response and colour of a metal", "method": {"name": "r²SCAN", "program": "dft", "known_error": "In our tests on 21 metals, its reflectance near 633 nm missed the measured one by 4 percentage points in the median, but by 19 to 28 in copper, TiN and AuAl₂, and in an earlier test by 38 in VN."}, "notes": ["The spectrum is that of independent particles, without local fields or spin–orbit coupling. The free electrons' damping isn't calculated, but taken as 0.1 eV. The transitions between bands are smeared by 0.1 eV, and their lifetimes, which would smooth peaks and dips, are left out.", "A reflectance is a flat surface's at normal incidence, and the colour is that of its mirror reflection in daylight. They and ε are means over polarisations. The film is free-standing and has that mean ε, and the sunlight is AM1.5G. The sphere is far smaller than the wavelength, and a value for a range is a mean over photon energy. The dip is the lowest clear local minimum from 390 to 750 nm, and its place is only rough.", "These are the figures of the magnetic order that is given, and can change much with that order. The plasma energy and colour can be far off if the moments are false.", "The lowest plasmon is taken as the first energy at which ε₁ rises through zero with an ε₂ under 2, or under 5 if that zero is sharp. The strongest peak of energy loss can lie far higher. Over 8 eV ε₁ often grazes zero, so the plasmon can be many eV wide, and another zero could have counted. Its energy hasn't been tested against measurement.", "The remaining notes are on the crystal's structure and ground state.", "r²SCAN can give a metal moments that are too large, or that the real one lacks, and can choose the wrong order."], "values": {"unscreened_plasma_energy_of_free_electrons_eV": 2.69, "least_unscreened_plasma_energy_over_polarisations_eV": 1.57, "polarisation_of_plasmon_and_onset": "across c", "lowest_plasmon_eV": 12.46, "interband_onset_eV": null, "reflectance_percent": {"450 nm": 47, "550 nm": 50, "633 nm": 49, "650 nm": 50}, "permittivity_at_633_nm": {"ε1": -0.41, "ε2": 14}, "dip_in_reflectance": {"wavelength_nm": 390, "reflectance_percent": 44}, "interband_ε2": {"0.5 eV": 34, "0.75 eV": 25, "1 eV": 25, "1.25 eV": 26, "1.5 eV": 19, "2 eV": 14, "3 eV": 9.8, "5 eV": 4.3}, "plasmonic_quality_−ε1/ε2_at_633_nm": 0.03, "colour_CIELAB": {"L*": 75, "a*": -2, "b*": 3, "C*": 3}, "sunlight_absorbed_by_an_opaque_piece_percent": 48, "daylight_through_a_10_nm_film_percent": 32, "width_of_hyperbolic_range_eV": 0.0, "absorption_of_a_small_sphere_in_water_um2_per_um3": {"400 to 700 nm": 21, "700 to 1350 nm": 6.3}, "mean_interband_ε2_from_800_to_2500_nm": 25}, "structure": {"cell": {"a": 3.634, "c": 13.971}, "sites": [["Y", "4e", 0, 0, 0.3365], ["Sc", "2a", 0, 0, 0]], "relaxed_in": "r²SCAN", "starting_structure": "a calculated one from the Alexandria database"}, "ground_state": {"method": "r²SCAN", "program": "dft", "energy_above_hull_meV_per_atom": 74, "magnetic_order": "ferromagnetic"}, "notes_on_the_results": {"notes": ["The free electrons' plasma energy is 2.69 eV (3.1 across c and 1.6 along c). The plasmon is given for light polarised across c, where the crystal conducts best. That polarisation's ε₁ first rises through zero at 0.71 eV, but with an ε₂ of 25 that is too damped to count as a plasmon. The lowest zero that is sharp, or has little loss, is the plasmon at 12.46 eV. By axis, the lowest plasmons are: none under 8 eV (a zero at 0.71 eV is too damped) across c and 6.75 eV (a zero at 0.16 eV is too damped) along c.", "Up to 8 eV, the mean ε₂ of the transitions between bands has a local peak of 4.8 at 7.2 eV. For light polarised across c, the ε₂ of the transitions between bands is already over 1 at 0.3 eV, the lowest energy that is looked at, so no onset is given. A clear window, in which it stays under 1 just above the plasmon, is looked for only where the plasmon lies under 5 eV.", "At 633 nm, by axis, ε is −1.1 + 15i across c and 1.0 + 13i along c. Depending on the polarisation, it reflects 50% across c and 46% along c, a contrast of 4 points.", "The absorption of a small sphere of it in water has no strong, clear peak between 0.5 and 5 eV, but rises to 104 μm² per μm³ by 5 eV. The sphere's plasmon needs ε₁ near −3.5 and a small ε₂.", "From 1.82 eV to 2.69 eV, ε₁ is negative for one polarisation and positive for another, and that is the widest of several such stretches. But to count as hyperbolic it has to be larger in size than ε₂ in both, and no such range is 0.05 eV wide. Within that stretch it comes nearest at 2.26 eV, where ε is −2.8 + 14i across c and 2.9 + 14i along c.", "The remaining notes are on the crystal's structure and ground state.", "Another structure of this formula, one from Alexandria in space group C2/m, lies 41 meV per atom below the crystal."]}, "run_times": {"this_property": ["r²SCAN single point with independent-particle optics (3 atoms, 2,352 k-points, 588-point k-mesh for the optics, 60 bands, k·p interpolation between the k-points, spin-polarised): 89 s on 4 vCPUs (Intel Xeon)."]}}